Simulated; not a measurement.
{"formula": "Sr3Ga3SbSi2O14", "space_group": "P321", "property": "point defect", "of": {"defect": "Sn on Ga's site"}, "method": {"name": "DD-RSH-CAM supercell at one k-point, with the atoms held where r²SCAN left them after a search in PBEsol, and corrected for its size", "program": "Our DFT code for the hybrid's energies, with VASP 6.6.1 for the search and the defect's orbitals, our DFT code for the band gap and the permittivities, and pydefect 0.10.1 for the correction", "known_error": "Seventeen donors' levels were 0.19 eV from measured ones on average, but the six deeper than 0.1 eV were 0.4 off and the worst 1.7. Those checks against measurement, and any on this hybrid's levels in the notes, took its energies from VASP, and weren't repeated with our DFT code's, which are used here."}, "notes": ["Charges from +1 to −1 were calculated, in a supercell of 69 atoms whose images lie 9.7 Å apart. There, at one mean-value k-point, away from Γ, VASP relaxed twelve defect structures with PBEsol, and then, with r²SCAN, the best at each charge that the defect held. A relaxation stops, often at its first step in the second functional, once it is predicted to gain under 4 meV more in the first or 8 meV in the second, and that gain is counted. One that runs out of steps may have up to 50 meV left. The size correction (after Kumagai and Oba) uses a static permittivity of 10.7 to 16.2 by axis.", "Only the nearest neighbours are listed, so longer bonds may be left out.", "In our tests on nine oxides of Zn, Cd or main-group metals, DD-RSH-CAM's gap was always wider than the measured one, by 0.7 eV on average. So this gap may be too wide, and levels may lie nearer one edge or both than is given.", "The remaining notes are on the crystal's structure and ground state.", "The gap in r²SCAN is typically 20 to 30% too narrow, by our tests."], "caution": "Some of these results are doubtful; see the notes after them.", "values": {"host_band_gap_eV": 7.6, "stable_charges": [1, -1], "transition_levels": [{"charges": "+1/-1", "above_valence_band_eV": 6.3, "below_conduction_band_eV": 1.3}]}, "structure": {"cell": {"a": 8.286, "c": 5.091}, "sites": [["Sr", "3e", 0.4324, 0, 0], ["Ga", "3f", 0.7493, 0, 0.5], ["Sb", "1a", 0, 0, 0], ["Si", "2d", "1/3", "2/3", 0.4674], ["O", "2d", "1/3", "2/3", 0.7812], ["O", "6g", 0.094, 0.2223, 0.7711], ["O", "6g", 0.1681, 0.6952, 0.3348]], "relaxed_in": "r²SCAN", "starting_structure": "a calculated one from the Materials Cloud three-dimensional crystals database, as copied in the data set Massive Atomic Diversity"}, "ground_state": {"method": "r²SCAN", "program": "our DFT code", "energy_above_hull_meV_per_atom": 0, "magnetic_order": "none"}, "notes_on_the_results": {"notes": ["VASP then ran DD-RSH-CAM on four of the defect's structures and on the perfect cell, with the atoms held. Those are the states that were stable in r²SCAN or might become so, and the hybrid hasn't tested any other charge. The valence-band top is the perfect cell's highest level, moved by r²SCAN's step from its k-point to the true top, and the gap of 7.6 eV is DD-RSH-CAM's by our DFT code. These values leave out spin–orbit coupling, which hardly changes the ground state's gap. DD-RSH-CAM's share of exact exchange falls from 100% at short range to 32% at long range, which is the inverse of the crystal's electronic permittivity, and is half way between at 0.3 Å. Our DFT code then ran each of VASP's DD-RSH-CAM supercells again, with its own PAW files, starting from VASP's spins, and sought no other spin. The hybrid's energies and forces, the potentials for its size corrections and the perfect cell's levels are all our DFT code's. VASP's runs give only the shapes and heights of the defect's orbitals, which decide whether a state counts, and the atoms' shares of the spin.", "As the Fermi level rises through the gap, the defect's charge goes from +1 to −1. (+1/−1) lies 6.30 eV above the valence-band top and 1.30 eV below the conduction-band bottom. It takes more than one electron at once (negative U), and there the charge 0 lies 0.52 eV higher.", "Counting from the valence-band top, the study from r²SCAN's energies, in HSE06's gap of 5.5 eV, has (+1/0) at 4.40 eV; (0/−1) unsettled at 4.71 eV. That puts (+1/0) 1.11 eV below HSE06's conduction-band bottom. That study's energy at a charge of 0 isn't plain r²SCAN's, whose self-interaction tends to spread a carrier. The trapped electron's energy is taken from its orbital, as calculated in the same structure without that carrier. Not all of that study's levels are settled.", "At a charge of +1, it has 6 O at 1.96 to 2.35 Å, where Ga had 4 O at 1.83 to 1.86 Å. At a charge of −1, it has 6 O at 1.97 to 2.32 Å, where Ga had 4 O at 1.83 to 1.86 Å, and one O atom has moved 1.0 Å off its site.", "At a charge of −1, DD-RSH-CAM leaves a force of 1.3 eV/Å, net of any in the perfect cell, on an atom, so that state might gain up to some tenths of an eV by relaxing. With self-interaction taken out, the study in r²SCAN traps an electron 1.11 eV from the conduction-band bottom, at a charge of 0. Methods can differ by half an eV or more on such a carrier, even on one structure."]}, "run_times": {"this_property": ["Our DFT code, r²SCAN DFPT permittivity and Born charges with their ground state (23 atoms, 36 k-points, further k-points of its own for the field's response): 16 s on 16 vCPUs (AMD EPYC).", "Our DFT code, RPA@r²SCAN dielectric matrix at one q-point with its ground state (23 atoms, 2 k-points, 1,263 empty bands, 150 eV screening cutoff): 42 s on 16 vCPUs (AMD EPYC).", "Our DFT code, DD-RSH-CAM single point (23 atoms, 36 k-points): 74 s on 16 vCPUs (AMD EPYC).", "Our DFT code, DD-RSH-CAM's screened stand-in single point with band energies, 2 runs (23 atoms, 36 k-points): 94 s (bands at 1 k-point) and 2.0 min (bands at 2 k-points) on 16 vCPUs (AMD EPYC).", "Our DFT code, r²SCAN single point (23 atoms, 36 k-points): 17 s on 4 vCPUs (AMD EPYC).", "Our DFT code, HSE06 single point with band energies (23 atoms, 36 k-points, bands at 2 k-points): 90 s on 16 vCPUs (AMD EPYC).", "Our DFT code, r²SCAN single point with band energies (23 atoms, 72 k-points, bands at 4 k-points): 17 s on 4 vCPUs (AMD EPYC).", "Our DFT code, r²SCAN DFPT Γ-point phonons, permittivity and Born charges with their ground state (23 atoms, 36 k-points, further k-points of its own for the field's response): 61 s on 16 vCPUs (AMD EPYC).", "pydefect, finite-size charge corrections, 21 runs: 2 to 4 s each on 4 vCPUs, summing to 48 s.", "Our DFT code, DD-RSH-CAM single point of a supercell, 5 runs (69 atoms, 1 k-point): from 3.0 min to 14 min (spin-polarised) on 4 vCPUs (Intel Xeon), summing to 45 min.", "Its runs, timed or not, include those on the perfect crystal, and the semilocal search for the defect's structures."]}}